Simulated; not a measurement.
{"formula": "V0.75Ti0.25N", "space_group": "Fm-3m", "property": "random alloy", "of": {"alloy": "V1-xTixN", "x": 0.25}, "method": {"name": "r²SCAN on a special quasirandom cell of 64 atoms, at 0 K and without the entropy of mixing", "program": "The DFT code, and icet 4.0 for the arrangement", "known_error": "We have no test on such alloys, and in our tests on eight alloys of two metals, the mixing energy missed the measured or fitted one by 17 meV per atom on average, and by 48 in Cu–Au."}, "notes": ["The cell's spins were started in the antiferromagnetic order that was found for VN. No other start was tried, so a lower state may exist, and a real alloy's spins may be disordered. The mixing energy is taken from each end member's own lowest state, which for TiN has no moments.", "In our tests on metals, r²SCAN made strong magnets' moments 14% too large on average, and gave moments to many that have no magnetic order, which can also shift a mixing energy.", "Without a U, r²SCAN's gap in a compound with moments on an open d shell can be several times too narrow, or missing.", "The distances are means over each shared site's 6 nearest atoms.", "The formation energy is relative to ω-Ti (lower in r²SCAN than its usual form), bcc V and N₂ molecules.", "Our list of phases has no other structure of this formula, so none was compared."], "caution": "Some of these results are doubtful; see the notes after them.", "structure": {"cell": {"a": 4.177}, "sites": [[{"V": 0.75, "Ti": 0.25}, "4a", 0, 0, 0], ["N", "4b", 0.5, 0.5, 0.5]], "relaxed_in": "r²SCAN", "starting_structure": "one between the relaxed VN and TiN, both begun in the structure of VN, which is a measured one from the Crystallography Open Database"}, "values": {"mixing_energy_meV_per_atom": -12.5, "interaction_parameter_eV_per_shared_site": -0.133, "formation_energy_eV_per_atom": -1.415, "net_spin_moment_μB_per_atom": null, "mean_sizes_of_spin_moments_in_atomic_spheres_μB": {"Ti": 0.06, "V": 1.15}, "density_g_per_cm3": 5.85, "volume_Å3_per_atom": 9.11, "volume_above_vegards_law_percent": 0.6, "mean_nearest_neighbour_distances_Å": {"V–N": 2.09, "Ti–N": 2.08}}, "ground_state": {"method": "r²SCAN", "program": "dft", "energy_above_hull_meV_per_atom": 87}, "notes_on_the_results": {"notes": ["By a learned potential, VN would distort in this structure and gain 23 meV per atom. Its energy and volume leave that out, while the alloy's cell was free to distort, so the mixing energy may be too low, and the departure from Vegard's law may be the distortion's.", "Among measured and predicted phases the hull is of VN (P-6m2) and TiN (Fm-3m), and lies 99 meV per atom below the end members in this structure, from which the mixing energy is taken.", "The mixing energy takes the end members on the cell's own k-points, and would be −12.5 meV per atom with them on their usual meshes. In our tests on small cells of metals, the k-points left errors of up to 4 meV per atom in the mixing energy.", "The cell's net moment of 0.05 μB per atom doesn't count as a value, since it depends on how this one arrangement shares the atoms between the two directions of spin.", "The structure is the supercell's average, in VN's symmetry, and the atoms lie up to 0.08 Å from its sites. A learned potential took the relaxation's first steps, and DFT finished it."]}, "run_times": {"this_property": ["r²SCAN single point, 14 runs: from 1 s (2 atoms, 16×16×16 k-mesh, light settings) to 51 s (4 atoms, 2,048 k-points, spin-polarised, light settings) on 4 vCPUs (AMD EPYC), summing to 2.6 min.", "r²SCAN single point, 5 runs (spin-polarised): from 15 s (8 atoms, 1,024 k-points, light settings) to 84 min (64 atoms, 180 k-points) on 16 vCPUs (AMD EPYC), summing to 86 min.", "r²SCAN relaxation, 8 runs: from 3 s (2 atoms, 17×17×17 k-mesh, 4 steps) to 36 s (2 atoms, 23×23×23 k-mesh, spin-polarised, 5 steps) on 4 vCPUs (AMD EPYC), summing to 2.4 min.", "r²SCAN relaxation, 7 runs (spin-polarised): from 12 s (8 atoms, 600 k-points, 6 steps) to 27 min (64 atoms, 72 k-points, 4 steps) on 16 vCPUs (AMD EPYC), summing to 33 min.", "r²SCAN relaxation, with its SCF unconverged (2 atoms, 17×17×17 k-mesh, spin-polarised, 4 steps): 34 s on 4 vCPUs (AMD EPYC).", "r²SCAN single point with band energies (4 atoms, 6,912 k-points, bands at 499 k-points, spin-polarised): 19 s on 16 vCPUs (Intel Xeon).", "r²SCAN single point with band energies (2 atoms, 13×13×13 k-mesh, bands at 332 k-points): 2 s on 4 vCPUs (AMD EPYC).", "The learned potential PET-MAD, first guess at the structure, which DFT may not use (2 atoms): 15 s on 4 vCPUs (Intel Xeon).", "The learned potential PET-OMat, relaxations of the shaken end members, with the choice of their supercell (64 atoms): 32 s on 4 vCPUs (Intel Xeon).", "icet and the learned potential PET-OMat, search for a special quasirandom structure, and its relaxation to start DFT from (64 atoms): 33 s on 4 vCPUs (Intel Xeon).", "r²SCAN relaxation, unconverged (64 atoms, 72 k-points, spin-polarised, 6 steps): 51 min on 16 vCPUs (AMD EPYC).", "Together these used 46 vCPU-hours.", "Its runs, timed or not, include those on its pure end members."]}}